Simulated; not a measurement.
{"formula": "KBaPdH3", "space_group": "P6_3/mmc", "property": "effective masses", "method": {"name": "r²SCAN without spin–orbit coupling or phonons, as the bare bands' conductivity masses, averaged over each edge's carriers at 300 K", "program": "The DFT code and BoltzTraP2 26.3.1", "known_error": "In our tests against HSE06 with spin–orbit coupling, r²SCAN's mean masses were 8% off for the electrons of 12 semiconductors and 13% off for the holes of nine, which were mostly too light."}, "notes": ["A carrier's mass is the harmonic mean over directions.", "The distance to the next band is the least at one k-point, among the states within 0.1 eV of the edge.", "Coordinates of k are in the reciprocal axes of the conventional cell.", "The remaining notes are on the crystal's structure and ground state.", "The gap in r²SCAN is typically 20 to 30% too narrow, by our tests."], "structure": {"cell": {"a": 6.4, "c": 6.262}, "sites": [["K", "2a", 0, 0, 0], ["Ba", "2c", "1/3", "2/3", 0.25], ["Pd", "2d", "1/3", "2/3", 0.75], ["H", "6h", 0.8196, 0.6392, 0.25]], "relaxed_in": "r²SCAN", "starting_structure": "a calculated one from the Alexandria database"}, "values": {"electron_mass_mₑ": 0.73, "electron_masses_by_direction_mₑ": {"in the ab plane": 4.9, "along c": 0.27}, "electron_density_of_states_mass_mₑ": 4.2, "effective_density_of_conduction_states_at_300_K_per_cm3": 2.2e+20, "conduction_bottom_at": "near k = (0, 0, 0.38)", "distance_to_the_next_conduction_band_eV": 0.0, "hole_mass_mₑ": 0.97, "hole_masses_by_direction_mₑ": {"in the ab plane": 1.0, "along c": 0.9}, "hole_density_of_states_mass_mₑ": 1.4, "effective_density_of_valence_states_at_300_K_per_cm3": 4.3e+19, "valence_top_at": "K", "distance_to_the_next_valence_band_eV": 0.6}, "ground_state": {"method": "r²SCAN", "program": "dft", "energy_above_hull_meV_per_atom": 50, "magnetic_order": "none"}, "notes_on_the_results": {"notes": ["The interpolation failed our checks on a uniform k-mesh of 343 points, so these masses are from one of 810, with any finer points near the band edges."]}, "run_times": {"this_property": ["r²SCAN single point with band energies, 4 runs (12 atoms, 4×4×4 k-mesh): from 8 s (bands at 1 k-point) to 17 s (bands at 72 k-points) on 4 vCPUs (Intel Xeon), summing to 44 s.", "r²SCAN single point with band energies, 10 runs (12 atoms, 4×4×4 k-mesh): from 4 s (bands at 167 k-points) to 19 s (bands at 320 k-points) on 16 vCPUs, summing to 1.9 min.", "BoltzTraP2, band interpolation and Boltzmann transport (12 atoms, 4 bands, 636 irreducible k-points): 36 s on 4 vCPUs (Intel Xeon).", "BoltzTraP2, band interpolation and Boltzmann transport (12 atoms, 4 bands, 1,740 irreducible k-points): 3.5 min on 32 vCPUs (AMD EPYC).", "Together these used 2.4 vCPU-hours."]}}